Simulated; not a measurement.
{"formula": "RbCuI2Br6", "space_group": "P-1", "property": "spin–orbit splittings at the band edges", "method": {"name": "r²SCAN with spin–orbit coupling", "program": "dft", "known_error": "In our tests on 11 semiconductors with no atom heavier than tellurium, r²SCAN's split-off energies were typically 5% under the measured ones (in Carrier and Wei, arXiv:cond-mat/0403409), while its gaps are usually too narrow, and its spin splittings have had only one test against measurement (Sakano et al., arXiv:1205.3005)."}, "notes": ["The bands, and so the gap, were made self-consistent with spin–orbit coupling, with no atom moved.", "The crystal has an inversion, which with time reversal keeps every level twofold, so no band's spins are split.", "Coordinates of k are in the reciprocal axes of the conventional cell.", "The remaining notes are on the crystal's structure and ground state.", "r²SCAN+rVV10 puts Cu's and Ag's filled d levels too high, so such a compound's gap is typically 1 to 2 eV too narrow, and can close."], "caution": "The crystal's structure or ground state is in some doubt; see the notes after the results.", "structure": {"cell": {"a": 6.987, "b": 7.327, "c": 7.959, "alpha": 91.82, "beta": 100.11, "gamma": 119.52}, "sites": [["Rb", "1a", 0, 0, 0], ["Cu", "1g", 0, 0.5, 0.5], ["I", "2i", 0.3367, 0.617, 0.0774], ["Br", "2i", 0.1157, 0.8155, 0.3846], ["Br", "2i", 0.2135, 0.3985, 0.3585], ["Br", "2i", 0.435, 0.7831, 0.7952]], "relaxed_in": "r²SCAN+rVV10", "starting_structure": "a calculated one from the Alexandria database"}, "values": {"r²SCAN_gap_without_the_coupling_eV": 0.32, "r²SCAN_gap_with_the_coupling_eV": 0.26, "valence_top_at": "near k = (0.06, −0.46, 0.08)", "conduction_bottom_at": "near k = (−0.65, 0.33, 0.44)", "valence_spin_splitting_meV": 0, "valence_spin_splitting_coefficient_α_eV_Å": 0, "conduction_spin_splitting_meV": 0, "conduction_spin_splitting_coefficient_α_eV_Å": 0}, "ground_state": {"method": "r²SCAN+rVV10", "program": "dft", "energy_above_hull_meV_per_atom": 78, "magnetic_order": "none"}, "notes_on_the_results": {"notes": ["Without the coupling, neither edge is a threefold level that lies clear of the other bands, so no split-off energy is given.", "The remaining notes are on the crystal's structure and ground state.", "The crystal's relaxation moved far from the starting structure."]}, "run_times": {"this_property": ["r²SCAN single point (10 atoms, 48 k-points): 15 s on 4 vCPUs (Intel Xeon).", "r²SCAN single point (10 atoms, 120 k-points): 13 s on 16 vCPUs (Intel Xeon).", "r²SCAN single point with band energies, 3 runs (10 atoms, 80 k-points): from 10 s (bands at 105 k-points) to 17 s (bands at 240 k-points) on 16 vCPUs (Intel Xeon), summing to 37 s.", "r²SCAN+SOC single point with band energies (10 atoms, 48 k-points, with a search for the band edges over many further k-points): 22 s on 16 vCPUs (Intel Xeon).", "Together these used 20 vCPU-minutes."]}}